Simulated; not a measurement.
{"formula": "Sc2Co3Ir", "space_group": "R-3m", "property": "optical response and colour of a metal", "method": {"name": "r²SCAN", "program": "dft", "known_error": "In our tests on 21 metals, its reflectance near 633 nm missed the measured one by 4 percentage points in the median, but by 19 to 28 in copper, TiN and AuAl₂, and in an earlier test by 38 in VN."}, "notes": ["The spectrum is that of independent particles, without local fields or spin–orbit coupling. The free electrons' damping isn't calculated, but taken as 0.1 eV. The transitions between bands are smeared by 0.1 eV, and their lifetimes, which would smooth peaks and dips, are left out.", "A reflectance is a flat surface's at normal incidence, and the colour is that of its mirror reflection in daylight. They and ε are means over polarisations. The film is free-standing and has that mean ε, and the sunlight is AM1.5G. The sphere is far smaller than the wavelength, and a value for a range is a mean over photon energy.", "These are the figures of the magnetic order that is given, and can change much with that order. The plasma energy and colour can be far off if the moments are false.", "The lowest plasmon is taken as the first energy at which ε₁ rises through zero with an ε₂ under 2, or under 5 if that zero is sharp. The strongest peak of energy loss can lie far higher. Over 8 eV ε₁ often grazes zero, so the plasmon can be many eV wide, and another zero could have counted. Its energy hasn't been tested against measurement.", "The remaining notes are on the crystal's structure and ground state.", "r²SCAN puts the magnetic metals Cr, Fe and Co too low in energy beside many of their compounds, so one that has been made can seem unstable, most of all where that element is among its competing phases.", "r²SCAN can give a metal moments that are too large, or that the real one lacks, and can choose the wrong order."], "structure": {"cell": {"a": 4.797, "c": 13.105}, "sites": [["Sc", "6c", 0, 0, 0.382], ["Co", "9d", 0.5, 0, 0.5], ["Ir", "3a", 0, 0, 0]], "relaxed_in": "r²SCAN", "starting_structure": "a calculated one from the Alexandria database"}, "values": {"unscreened_plasma_energy_of_free_electrons_eV": 3.59, "least_unscreened_plasma_energy_over_polarisations_eV": 3.48, "polarisation_of_plasmon_and_onset": "none, as they are those of the mean ε", "lowest_plasmon_eV": 10.49, "interband_onset_eV": null, "reflectance_percent": {"450 nm": 59, "550 nm": 58, "633 nm": 59, "650 nm": 59}, "permittivity_at_633_nm": {"ε1": -2.2, "ε2": 25}, "interband_ε2": {"0.5 eV": 52, "0.75 eV": 54, "1 eV": 53, "1.25 eV": 40, "1.5 eV": 34, "2 eV": 24, "3 eV": 14, "5 eV": 8.4}, "plasmonic_quality_−ε1/ε2_at_633_nm": 0.09, "colour_CIELAB": {"L*": 81, "a*": 0, "b*": 0, "C*": 1}, "sunlight_absorbed_by_an_opaque_piece_percent": 38, "daylight_through_a_10_nm_film_percent": 18, "width_of_hyperbolic_range_eV": 0.0, "absorption_of_a_small_sphere_in_water_um2_per_um3": {"400 to 700 nm": 13, "700 to 1350 nm": 3.9}, "mean_interband_ε2_from_800_to_2500_nm": 47}, "ground_state": {"method": "r²SCAN", "program": "dft", "energy_above_hull_meV_per_atom": 18, "magnetic_order": "ferromagnetic"}, "notes_on_the_results": {"notes": ["The free electrons' plasma energy is 3.59 eV (3.6 across c and 3.5 along c). The mean ε₁ first rises through zero at 0.51 eV, but with an ε₂ of 61 that is too damped to count as a plasmon. The lowest zero that is sharp, or has little loss, is the plasmon at 10.49 eV.", "The mean ε₂ of the transitions between bands is already over 1 at 0.3 eV, the lowest energy that is looked at, so no onset is given. A clear window, in which it stays under 1 just above the plasmon, is looked for only where the plasmon lies under 5 eV.", "The absorption of a small sphere of it in water has no strong, clear peak between 0.5 and 5 eV, but rises to 63 μm² per μm³ by 5 eV. The sphere's plasmon needs ε₁ near −3.5 and a small ε₂.", "From 1.04 eV to 1.41 eV, ε₁ is negative for one polarisation and positive for another, and that is the widest of several such stretches. But to count as hyperbolic it has to be larger in size than ε₂ in both, and no such range is 0.05 eV wide. Within that stretch it comes nearest at 1.14 eV, where ε is −2.5 + 46i across c and 2.4 + 43i along c."]}, "run_times": {"this_property": ["r²SCAN single point with independent-particle optics (6 atoms, 1,296 k-points, 648-point k-mesh for the optics, 106 bands, k·p interpolation between the k-points, spin-polarised): 1.9 min on 4 vCPUs (AMD EPYC)."]}}